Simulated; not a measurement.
{"series": "SiF4* → SiF3* + F* on PtSi(011)", "what_changes": "the layer that covers the face", "about": "These values are gathered from the members' own records, and the series may have further members that aren't given here. A pair of members is compared in the methods that have both. The methods disagree on it if two put it in opposite orders, each by more than any stated margin, and it's otherwise too close to tell if one is within that margin. Signs are counted likewise. A percentage is null where the mean size is within the margin. Agreement between methods doesn't show that they're right.", "quantities": [{"quantity": "the top above the free molecule, in eV", "methods_and_checks": ["Plane-wave PAW DFT. rev-vdW-DF2 made the structures and vibrations, from starts that learned potentials proposed, and r²SCAN+rVV10, optB88-vdW and RPBE are single points on those structures. optB88-vdW is close kin to rev-vdW-DF2, so their agreement shows little. RPBE has no dispersion, so it binds large fragments too weakly, to the slab and to each other. A star marks what is adsorbed. Energies are electronic, with no zero-point energy unless they say so. PET-MAD ran with D3 dispersion. A covered cell keeps its whole layer, and no barrier to getting through that is counted. Against 15 barriers of small molecules on Ru, Rh, Ir and NiAl, derived from measurements (three are those of functionals that match molecular beams, one of them RPBE), the mean absolute error was 0.41 eV (46% of the mean size) in rev-vdW-DF2, 0.50 (55%) in r²SCAN+rVV10, 0.35 (39%) in optB88-vdW and 0.16 (18%) in RPBE. On average rev-vdW-DF2 put the 7 from the gas 0.56 eV (77%) too low, the 5 splittings on the surface 0.29 eV (31%) too low and the 3 recombinations 0.28 eV (22%) too high. In rev-vdW-DF2, 29 differences between them of over 0.2 eV (0.87 on average) were 58% off, and 86% had the right sign. So rev-vdW-DF2 missed our pass mark (0.2 eV and 25%, with differences under 50% off and 85% right in sign). RPBE met it. Trends between faces are barely tested. No measured case had a halogen, a precursor or a large ligand, or was on Mo or a silicide. That check is of clean faces. Among spectators only two values were checked, water's binding among O on Ru and CO's barrier to burning among O on Rh (with 0.44 of a layer, against the measured 0.5), and the mean absolute error was 0.18 eV (20% of the mean size) in rev-vdW-DF2, 0.33 (37%) in r²SCAN+rVV10, 0.18 (21%) in optB88-vdW and 0.27 (30%) in RPBE. These are too few for a pass."], "members": [{"member": "none", "rev-vdW-DF2": 0.62, "r²SCAN+rVV10": 0.57, "optB88-vdW": 0.54, "RPBE": 1.15}, {"member": "Si*, 16 in the cell, or 10.1 a nm²", "note": "Its own record lists doubts.", "rev-vdW-DF2": 0.56, "r²SCAN+rVV10": 0.58, "optB88-vdW": 0.48, "RPBE": 1.15}], "agreement": {"margin": 0.05, "all methods but RPBE": {"on_each_member's_sign": {"agree": 2, "disagree": 0}, "on_each_pair's_order": {"agree": 0, "disagree": 0, "too_close_to_tell": 1}}, "all methods": {"on_each_member's_sign": {"agree": 2, "disagree": 0}, "on_each_pair's_order": {"agree": 0, "disagree": 0, "too_close_to_tell": 1}}, "r²SCAN+rVV10 against rev-vdW-DF2": {"on_each_member's_sign": {"agree": 2, "disagree": 0}, "on_each_pair's_order": {"agree": 0, "disagree": 0, "too_close_to_tell": 1}, "mean_difference": -0.015, "mean_absolute_difference_as_percent_of_the_mean_size": 5.9, "mean_absolute_difference_in_changes_between_members_as_percent_of_their_mean_size": 116.7}, "optB88-vdW against rev-vdW-DF2": {"on_each_member's_sign": {"agree": 2, "disagree": 0}, "on_each_pair's_order": {"agree": 1, "disagree": 0}, "mean_difference": -0.08, "mean_absolute_difference_as_percent_of_the_mean_size": 13.6, "mean_absolute_difference_in_changes_between_members_as_percent_of_their_mean_size": 0.0}, "RPBE against rev-vdW-DF2": {"on_each_member's_sign": {"agree": 2, "disagree": 0}, "on_each_pair's_order": {"agree": 0, "disagree": 0, "too_close_to_tell": 1}, "mean_difference": 0.56, "mean_absolute_difference_as_percent_of_the_mean_size": 94.9, "mean_absolute_difference_in_changes_between_members_as_percent_of_their_mean_size": 100.0}}}]}